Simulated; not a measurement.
{"material": "Cd(0001) on PdSi(111) (MnP structure)", "family": "metal films on silicides and a germanide", "design": {"metal": "Cd(0001)", "substrate": "PdSi(111)"}, "interface": "Cd(0001) on PdSi(111) (MnP structure)", "metal_structure": "hcp", "model": "A clean film on a clean face, at 0 K. It is strained to a common cell with at least six of its atoms to a layer, and never to a smaller one or a multiple of that, even where the two lattices match, so it usually meets the face at many different sites. The work of adhesion is the work to part them, or twice the metal's surface energy if that is less. The contact angle follows from it by the Young–Dupré equation.", "method": "r²SCAN+rVV10 with PAW at 450 eV, in the DFT code. The learned potential PET-MAD searched for the face's reconstruction and the film's placing, and DFT relaxed the lowest that it found, with the ceramic's lower half held and the film's outer layers rigid. There is no dipole correction. The metal's surface energy is for the film's own strain, by r²SCAN+rVV10, with its own PAW datasets and a smooth cutoff centred on 390 eV. The crystal was strained in the plane as the film is, and its planes' spacing was relaxed. A slab of eight such planes, with one cell in the plane and so no room to reconstruct, was relaxed along its normal, and counted from that crystal. Left free, its planes had moved sideways by under 0.5 Å. With no strain that method gives 0.46 J/m², against 0.46 at 450 eV in the DFT code. Each material's crystal, the ceramic's surface energy and an insulator's band edges were calculated once beforehand, and aren't among this design's timed runs. The crystals and edges are from the DFT code, and a surface energy whose method isn't given above is from the DFT code.", "check_against_measurements": {"summary": "No measurement of wetting was found for these crystals, so the values are unchecked. On insulating oxides and halides, the same method's changes were 0.73 J/m² off, against 0.84 for predicting none.", "properties": {}}, "caution": "Some of these results are doubtful; see the notes after them.", "work_of_adhesion_J_per_m2": 1.0, "work_to_part_J_per_m2": 1.61, "work_to_part_before_sides_relax_J_per_m2": 1.8, "work_to_part_by_PET_MAD_J_per_m2": 1.28, "given_back_as_sides_relax_J_per_m2": {"film": 0.11, "ceramic": 0.08}, "contact_angle_degrees": 0, "metal_surface_energy_J_per_m2": 0.5, "ceramic_surface_energy_mean_of_both_faces_J_per_m2": 1.53, "first_layer_above_highest_ceramic_atom_angstrom": 1.81, "first_layer_to_nearest_ceramic_atom": {"Cd–Pd": {"least_angstrom": 2.69, "mean_angstrom": 2.89, "film_atoms": 11, "film_atoms_near_the_least": 9, "near_means_within_angstrom": 0.35}, "Cd–Si": {"least_angstrom": 2.66, "mean_angstrom": 3.04, "film_atoms": 11, "film_atoms_near_the_least": 7, "near_means_within_angstrom": 0.35}}, "in_the_top_angstrom_of_a_cell_of_the_bare_face": "3 Pd and 3 Si", "area_angstrom2": 88.9, "film_principal_strains": [0.0568, 0.0015], "angle_as_laid_between_film_shortest_in_plane_bond_and_face_shortest_repeat_degrees": 24.5, "k_mesh": [3, 3, 1], "crystals": ["PdSi is indexed in Pnma, with a = 5.577 Å, b = 3.423 Å, c = 6.132 Å, as DFT relaxed it. It started from the Crystallography Open Database's entry 1527349, which PET-MAD relaxed first."], "structure_relaxed_by_PET_MAD": {"cell_angstrom": [[4.753, 6.791, 0.0], [-8.334, 6.791, 0.0], [0.0, 0.0, 30.608]], "elements": ["Pd", "Pd", "Si", "Si", "Pd", "Pd", "Si", "Si", "Si", "Si", "Pd", "Pd", "Si", "Si", "Pd", "Pd", "Pd", "Pd", "Si", "Si", "Pd", "Pd", "Si", "Si", "Si", "Si", "Pd", "Pd", "Si", "Si", "Pd", "Pd", "Pd", "Pd", "Si", "Si", "Pd", "Pd", "Si", "Si", "Si", "Si", "Pd", "Pd", "Si", "Si", "Pd", "Pd", "Pd", "Pd", "Si", "Si", "Pd", "Pd", "Si", "Si", "Si", "Si", "Pd", "Pd", "Si", "Si", "Pd", "Pd", "Cd", "Cd", "Cd", "Cd", "Cd", "Cd", "Cd", "Cd", "Cd", "Cd", "Cd", "Cd", "Cd", "Cd", "Cd", "Cd", "Cd", "Cd", "Cd", "Cd", "Cd", "Cd", "Cd", "Cd", "Cd", "Cd", "Cd", "Cd", "Cd", "Cd", "Cd", "Cd", "Cd", "Cd", "Cd", "Cd", "Cd", "Cd", "Cd", "Cd", "Cd", "Cd", "Cd", "Cd"], "positions_angstrom": [[-5.213, 10.382, 5.5], [-3.423, 3.592, 5.5], [0.828, 2.995, 5.893], [-0.963, 9.786, 5.893], [-0.895, 4.768, 6.27], [-2.685, 11.558, 6.27], [3.24, 5.844, 6.107], [-3.303, 5.844, 6.107], [0.859, 6.466, 6.26], [-5.684, 6.466, 6.26], [0.143, 0.726, 6.483], [-1.647, 7.517, 6.483], [-3.44, 9.176, 6.56], [-1.65, 2.385, 6.56], [-5.806, 8.594, 7.497], [0.737, 8.594, 7.497], [1.546, 4.532, 7.792], [-4.998, 4.532, 7.792], [-0.83, 4.095, 8.524], [-2.62, 10.886, 8.524], [3.947, 5.825, 8.733], [-2.596, 5.825, 8.733], [1.548, 6.716, 8.867], [-4.996, 6.716, 8.867], [-7.569, 7.66, 8.886], [-1.025, 7.66, 8.886], [-3.432, 8.587, 9.082], [-1.641, 1.796, 9.082], [-5.185, 10.292, 9.277], [-3.394, 3.502, 9.277], [0.742, 3.022, 10.056], [-1.049, 9.813, 10.056], [-0.184, 5.758, 10.35], [-6.727, 5.754, 10.354], [-4.395, 12.071, 11.131], [-2.62, 5.29, 11.128], [-4.346, 7.025, 11.347], [2.199, 7.019, 11.337], [-6.766, 7.916, 11.509], [-0.223, 7.917, 11.523], [-2.77, 8.883, 11.562], [-0.986, 2.08, 11.548], [-5.202, 9.757, 11.696], [-3.425, 2.969, 11.709], [1.386, 4.689, 11.913], [-5.162, 4.701, 11.931], [-1.029, 4.274, 12.647], [-2.817, 11.064, 12.682], [-1.943, 6.979, 12.967], [-0.152, 0.185, 12.952], [2.204, 6.384, 13.742], [-4.343, 6.424, 13.785], [-6.062, 8.11, 13.945], [0.512, 8.116, 13.982], [-0.301, 2.307, 14.141], [-2.097, 9.088, 14.188], [-4.423, 9.825, 14.279], [-2.62, 3.099, 14.241], [1.389, 4.052, 14.249], [-0.408, 10.849, 14.27], [-0.339, 5.841, 14.508], [-6.878, 5.865, 14.614], [-4.451, 12.08, 15.092], [-2.68, 5.326, 15.129], [2.332, 7.554, 16.346], [2.103, 10.376, 17.256], [-0.361, 12.059, 16.886], [-3.228, 13.288, 17.24], [4.292, 12.558, 17.171], [1.854, 14.126, 17.04], [-0.835, 15.085, 16.766], [4.823, 9.436, 16.829], [4.327, 15.718, 16.618], [1.543, 17.043, 16.942], [-1.341, 18.185, 17.137], [3.917, 7.792, 19.644], [3.771, 10.818, 19.705], [1.065, 12.072, 19.672], [-1.59, 13.339, 19.689], [6.212, 12.755, 19.647], [3.482, 13.989, 19.679], [0.804, 15.234, 19.673], [-1.88, 16.387, 19.569], [1.17, 8.921, 19.608], [-1.446, 10.274, 19.425], [0.604, 18.302, 19.695], [2.263, 7.624, 22.322], [2.044, 10.711, 22.322], [-0.661, 11.945, 22.322], [-3.366, 13.18, 22.322], [4.53, 12.563, 22.322], [1.825, 13.797, 22.322], [-0.88, 15.032, 22.322], [4.749, 9.476, 22.322], [4.311, 15.649, 22.322], [1.606, 16.884, 22.322], [-1.099, 18.119, 22.322], [3.993, 7.83, 25.108], [3.774, 10.916, 25.108], [1.069, 12.151, 25.108], [-1.636, 13.386, 25.108], [6.26, 12.768, 25.108], [3.555, 14.003, 25.108], [0.85, 15.238, 25.108], [-1.855, 16.472, 25.108], [1.288, 9.064, 25.108], [-1.417, 10.299, 25.108], [0.631, 18.324, 25.108]]}, "structure_relaxed_by_DFT": {"cell_angstrom": [[4.753, 6.791, 0.0], [-8.334, 6.791, 0.0], [0.0, 0.0, 30.608]], "elements": ["Pd", "Pd", "Si", "Si", "Pd", "Pd", "Si", "Si", "Si", "Si", "Pd", "Pd", "Si", "Si", "Pd", "Pd", "Pd", "Pd", "Si", "Si", "Pd", "Pd", "Si", "Si", "Si", "Si", "Pd", "Pd", "Si", "Si", "Pd", "Pd", "Pd", "Pd", "Si", "Si", "Pd", "Pd", "Si", "Si", "Si", "Si", "Pd", "Pd", "Si", "Si", "Pd", "Pd", "Pd", "Pd", "Si", "Si", "Pd", "Pd", "Si", "Si", "Si", "Si", "Pd", "Pd", "Si", "Si", "Pd", "Pd", "Cd", "Cd", "Cd", "Cd", "Cd", "Cd", "Cd", "Cd", "Cd", "Cd", "Cd", "Cd", "Cd", "Cd", "Cd", "Cd", "Cd", "Cd", "Cd", "Cd", "Cd", "Cd", "Cd", "Cd", "Cd", "Cd", "Cd", "Cd", "Cd", "Cd", "Cd", "Cd", "Cd", "Cd", "Cd", "Cd", "Cd", "Cd", "Cd", "Cd", "Cd", "Cd", "Cd", "Cd"], "positions_angstrom": [[-5.213, 10.382, 5.5], [-3.423, 3.592, 5.5], [0.828, 2.995, 5.893], [-0.963, 9.786, 5.893], [-0.895, 4.768, 6.27], [-2.685, 11.558, 6.27], [3.24, 5.844, 6.107], [-3.303, 5.844, 6.107], [0.859, 6.466, 6.26], [-5.684, 6.466, 6.26], [0.143, 0.726, 6.483], [-1.647, 7.517, 6.483], [-3.44, 9.176, 6.56], [-1.65, 2.385, 6.56], [-5.806, 8.594, 7.497], [0.737, 8.594, 7.497], [1.546, 4.532, 7.792], [-4.998, 4.532, 7.792], [-0.83, 4.095, 8.524], [-2.62, 10.886, 8.524], [3.947, 5.825, 8.733], [-2.596, 5.825, 8.733], [1.548, 6.716, 8.867], [-4.996, 6.716, 8.867], [-7.569, 7.66, 8.886], [-1.025, 7.66, 8.886], [-3.432, 8.587, 9.082], [-1.641, 1.796, 9.082], [-5.185, 10.292, 9.277], [-3.394, 3.502, 9.277], [0.742, 3.022, 10.056], [-1.049, 9.813, 10.056], [-0.191, 5.759, 10.339], [-6.733, 5.757, 10.347], [-4.385, 12.099, 11.145], [-2.613, 5.317, 11.136], [-4.367, 7.024, 11.345], [2.176, 7.014, 11.338], [-6.774, 7.924, 11.5], [-0.232, 7.92, 11.522], [-2.803, 8.912, 11.538], [-1.018, 2.103, 11.535], [-5.208, 9.783, 11.686], [-3.436, 2.989, 11.696], [1.348, 4.688, 11.914], [-5.194, 4.705, 11.928], [-1.055, 4.296, 12.678], [-2.837, 11.086, 12.717], [-1.986, 7.017, 12.957], [-0.185, 0.227, 12.948], [2.173, 6.423, 13.768], [-4.366, 6.478, 13.814], [-6.108, 8.147, 13.924], [0.451, 8.151, 13.976], [-0.338, 2.341, 14.16], [-2.106, 9.117, 14.188], [-4.478, 9.844, 14.275], [-2.702, 3.136, 14.239], [1.363, 4.08, 14.26], [-0.428, 10.889, 14.275], [-0.369, 5.874, 14.49], [-6.896, 5.908, 14.599], [-4.468, 12.1, 15.075], [-2.705, 5.372, 15.123], [2.343, 7.608, 16.343], [2.077, 10.456, 17.249], [-0.41, 12.052, 16.92], [-3.262, 13.3, 17.224], [4.3, 12.549, 17.148], [1.836, 14.105, 17.085], [-0.854, 15.061, 16.725], [4.805, 9.466, 16.892], [4.322, 15.738, 16.639], [1.544, 17.032, 16.923], [-1.325, 18.194, 17.117], [3.93, 7.767, 19.65], [3.756, 10.814, 19.659], [1.058, 12.084, 19.666], [-1.628, 13.3, 19.638], [6.197, 12.717, 19.618], [3.499, 13.987, 19.632], [0.786, 15.206, 19.627], [-1.874, 16.378, 19.521], [1.208, 8.905, 19.537], [-1.439, 10.237, 19.436], [0.595, 18.274, 19.625], [2.257, 7.624, 22.203], [2.038, 10.711, 22.203], [-0.667, 11.946, 22.203], [-3.372, 13.18, 22.203], [4.524, 12.563, 22.203], [1.819, 13.798, 22.203], [-0.886, 15.032, 22.203], [4.743, 9.476, 22.203], [4.305, 15.65, 22.203], [1.6, 16.884, 22.203], [-1.105, 18.119, 22.203], [3.987, 7.83, 24.989], [3.768, 10.917, 24.989], [1.064, 12.152, 24.989], [-1.641, 13.386, 24.989], [6.254, 12.769, 24.989], [3.55, 14.004, 24.989], [0.845, 15.238, 24.989], [-1.86, 16.473, 24.989], [1.282, 9.065, 24.989], [-1.422, 10.3, 24.989], [0.626, 18.325, 24.989]]}, "work_of_adhesion_is_capped": "The calculated work to part is larger than the metal's own work of cohesion, so the work of adhesion is the latter. The work to part is the interface's, and a margin of under about 0.1 J/m² doesn't settle which would break first.", "notes_on_the_results": {"warnings": ["The ceramic's top, from which the height is taken, is at its highest Pd, and 0.22 Å above the bare face's. Of the atoms in its outer 1 Å, 4 of 6 Pd have risen by 0.13 to 0.22 Å. The rest have kept their heights within 0.1 Å.", "To fit the cell, the film's area is enlarged by over 5%. The metal's surface energy is that strained film's. The comparison with measurements used unstrained ones, so it doesn't test this one.", "The work to part, the contact angle and any cap on the work of adhesion are the strained film's too. A thick film or a drop would shed the strain, and its values would need a less strained cell."]}, "run_times": ["search of a film's placings with PET-MAD (108 atoms): 76 s on 16 vCPUs (AMD EPYC).", "r²SCAN+rVV10 relaxation of a slab, 5 runs (44 to 108 atoms): 67 to 374 s each on 16 vCPUs (AMD EPYC, Intel Xeon).", "r²SCAN+rVV10 relaxation of a metal's crystal and slab, 4 runs (2 atoms): 20 to 52 s each on 16 vCPUs (AMD EPYC, Intel Xeon)."]}